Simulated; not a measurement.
{"formula": "C12H4Cl4O2", "space_group": "P-1", "property": "Bader charges", "method": {"name": "r²SCAN+rVV10, with Bader's analysis of the density", "program": "our DFT code", "known_error": "In our tests on over 100 crystals, our DFT code's and VASP's mean charges of an element differed by 0.01 e in the median, and by about 0.3 e at most, in perchlorates, where our DFT code's match a calculation with all the electrons."}, "notes": ["Sites are numbered by element in the order of the structure's list, and are given only where an element's atoms differ by 0.05 e or more.", "A Bader charge is not an oxidation state: in a salt it's usually smaller, and in an alloy it also counts how the atoms share the space.", "Our own script averages the atoms' charges, and gives any maximum of the density on a bond between two like atoms of a non-metal or metalloid to those atoms."], "caution": "The crystal's structure or ground state is in some doubt; see the notes after the results.", "structure": {"cell": {"a": 7.172, "b": 11.001, "c": 11.421, "alpha": 81.3, "beta": 76.68, "gamma": 82.04}, "sites": [["C", "2i", 0.0041, 0.458, 0.4584], ["C", "2i", 0.0209, 0.286, 0.2873], ["C", "2i", 0.1481, 0.6893, 0.6162], ["C", "2i", 0.1565, 0.6087, 0.5362], ["C", "2i", 0.1732, 0.4367, 0.3647], ["C", "2i", 0.1798, 0.3574, 0.284], ["C", "2i", 0.1882, 0.7595, 0.0498], ["C", "2i", 0.1897, 0.7779, 0.1743], ["C", "2i", 0.2121, 0.851, 0.9556], ["C", "2i", 0.2373, 0.0503, 0.758], ["C", "2i", 0.2426, 0.9727, 0.9726], ["C", "2i", 0.2328, 0.902, 0.1853], ["C", "2i", 0.2596, 0.1417, 0.6638], ["C", "2i", 0.2588, 0.0694, 0.8755], ["C", "2i", 0.2557, 0.9934, 0.0911], ["C", "2i", 0.2967, 0.1897, 0.8918], ["C", "2i", 0.3069, 0.2651, 0.6745], ["C", "2i", 0.3212, 0.2811, 0.7978], ["H", "2i", 0.2031, 0.8304, 0.8676], ["H", "2i", 0.2013, 0.9624, 0.7429], ["H", "2i", 0.2874, 0.5959, 0.4682], ["H", "2i", 0.2978, 0.4844, 0.3573], ["H", "2i", 0.278, 0.0833, 0.1092], ["H", "2i", 0.3061, 0.2098, 0.98], ["O", "2i", 0.0288, 0.2112, 0.216], ["O", "2i", 0.1554, 0.6983, 0.2613], ["O", "2i", 0.3325, 0.347, 0.5894], ["Cl", "2i", 0.1493, 0.6147, 0.0295], ["Cl", "2i", 0.2365, 0.1182, 0.5235], ["Cl", "2i", 0.2479, 0.9264, 0.3271], ["Cl", "2i", 0.3397, 0.7693, 0.6096], ["Cl", "2i", 0.3713, 0.4234, 0.8165], ["Cl", "2i", 0.3805, 0.3323, 0.1705]], "relaxed_in": "r²SCAN+rVV10", "starting_structure": "a measured one from the Crystallography Open Database"}, "values": {"mean_charges_e": {"C": 0.21, "H": 0.12, "O": -1.15, "Cl": -0.19}, "charges_of_unlike_sites_e": {"C1": 0.06, "C2": 1.04, "C3": 0.05, "C4": 0.08, "C5": 0.09, "C6": 0.04, "C7": 0.04, "C8": 1.06, "C9": 0.03, "C10": 0.03, "C11": 0.01, "C12": 0.03, "C13": 0.05, "C14": 0.01, "C15": 0.04, "C16": 0.03, "C17": 1.08, "C18": 0.05}, "mean_basin_volumes_Å3": {"C": 9.3, "H": 5.3, "O": 17.2, "Cl": 29.3}}, "ground_state": {"method": "r²SCAN+rVV10", "program": "our DFT code", "energy_above_hull_meV_per_atom": 295, "magnetic_order": "none"}, "notes_on_the_results": {"notes": ["The remaining notes are on the crystal's structure and ground state.", "In our tests on crystals of molecules, so narrow a gap in r²SCAN+rVV10 was typically 25 to 40% narrower than HSE06's, which may itself be too narrow."]}, "run_times": {"this_property": ["Our DFT code, r²SCAN+rVV10 single point with Bader charges (66 atoms, 54 k-points): 57 s on 16 vCPUs (Intel Xeon)."]}}